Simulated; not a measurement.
{"formula": "ZrPt3", "space_group": "P6_3/mmc", "property": "optical response and colour of a metal", "method": {"name": "r²SCAN", "program": "dft", "known_error": "In our tests on 21 metals, its reflectance near 633 nm missed the measured one by 4 percentage points in the median, but by 19 to 28 in copper, TiN and AuAl₂, and in an earlier test by 38 in VN."}, "notes": ["The spectrum is that of independent particles, without local fields or spin–orbit coupling. The free electrons' damping isn't calculated, but taken as 0.1 eV. The transitions between bands are smeared by 0.1 eV, and their lifetimes, which would smooth peaks and dips, are left out.", "A reflectance is a flat surface's at normal incidence, and the colour is that of its mirror reflection in daylight. They and ε are means over polarisations. The film is free-standing and has that mean ε, and the sunlight is AM1.5G. The sphere is far smaller than the wavelength, and a value for a range is a mean over photon energy.", "The lowest plasmon is taken as the first energy at which ε₁ rises through zero with an ε₂ under 2, or under 5 if that zero is sharp. The strongest peak of energy loss can lie far higher. Over 8 eV ε₁ often grazes zero, so the plasmon can be many eV wide, and another zero could have counted. Its energy hasn't been tested against measurement.", "The remaining notes are on the crystal's structure and ground state.", "A crystal with this formula and space group has been made, but this one began from another, predicted structure, and needn't have the same arrangement of atoms."], "structure": {"cell": {"a": 5.688, "c": 4.653}, "sites": [["Zr", "2c", "1/3", "2/3", 0.25], ["Pt", "6h", 0.8359, 0.6718, 0.25]], "relaxed_in": "r²SCAN", "starting_structure": "a calculated one from the Open Quantum Materials Database"}, "values": {"unscreened_plasma_energy_of_free_electrons_eV": 2.39, "least_unscreened_plasma_energy_over_polarisations_eV": 2.18, "polarisation_of_plasmon_and_onset": "along c", "lowest_plasmon_eV": 12.96, "interband_onset_eV": null, "reflectance_percent": {"450 nm": 56, "550 nm": 57, "633 nm": 58, "650 nm": 57}, "permittivity_at_633_nm": {"ε1": 13, "ε2": 34}, "interband_ε2": {"0.5 eV": 19, "0.75 eV": 25, "1 eV": 26, "1.25 eV": 26, "1.5 eV": 37, "2 eV": 34, "3 eV": 28, "5 eV": 12}, "colour_CIELAB": {"L*": 80, "a*": 0, "b*": 2, "C*": 2}, "sunlight_absorbed_by_an_opaque_piece_percent": 44, "daylight_through_a_10_nm_film_percent": 16, "width_of_hyperbolic_range_eV": 0.0, "absorption_of_a_small_sphere_in_water_um2_per_um3": {"400 to 700 nm": 8.7, "700 to 1350 nm": 2.5}, "mean_interband_ε2_from_800_to_2500_nm": 26}, "ground_state": {"method": "r²SCAN", "program": "dft", "energy_above_hull_meV_per_atom": 21, "magnetic_order": "none"}, "notes_on_the_results": {"notes": ["The free electrons' plasma energy is 2.39 eV (2.2 across c and 2.8 along c). The plasmon is given for light polarised along c, where the crystal conducts best. That polarisation's ε₁ first rises through zero at 0.42 eV, but with an ε₂ of 40 that is too damped to count as a plasmon. The lowest zero that is sharp, or has little loss, is the plasmon at 12.96 eV.", "Up to 8 eV, the mean ε₂ of the transitions between bands has local peaks of 38 at 1.6 eV and 28 at 3.0 eV. For light polarised along c, the ε₂ of the transitions between bands is already over 1 at 0.3 eV, the lowest energy that is looked at, so no onset is given. A clear window, in which it stays under 1 just above the plasmon, is looked for only where the plasmon lies under 5 eV.", "At 633 nm, by axis, ε is 19 + 26i across c and 1.7 + 51i along c. Depending on the polarisation, it reflects 53% across c and 67% along c, a contrast of 14 points.", "The absorption of a small sphere of it in water has no strong, clear peak between 0.5 and 5 eV, but rises to 48 μm² per μm³ by 5 eV. The sphere's plasmon needs ε₁ near −3.5 and a small ε₂.", "From 3.08 eV to 4.50 eV, ε₁ is negative for one polarisation and positive for another, and that is the widest of several such stretches. But to count as hyperbolic it has to be larger in size than ε₂ in both, and no such range is 0.05 eV wide. Within that stretch it comes nearest at 4.16 eV, where ε is −6.4 + 16i across c and 6.8 + 16i along c.", "The remaining notes are on the crystal's structure and ground state.", "The crystal lies 21 meV per atom above another structure of this formula, one from the Materials Project in space group P6_3/mmc too but with its atoms arranged differently."]}, "run_times": {"this_property": ["r²SCAN single point with independent-particle optics (8 atoms, 640 k-points, 148 bands, k·p interpolation between the k-points): 3.3 min on 4 vCPUs (Intel Xeon)."]}}